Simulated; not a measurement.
{"formula": "Cs2NaErCl6", "space_group": "Fm-3m", "property": "point defect", "of": {"defect": "Ho on Na's site"}, "method": {"name": "HSE06 supercell at one k-point, with the atoms held where r²SCAN+rVV10 left them after a search in PBEsol, and corrected for its size, with the 4f electrons of Ho held in the core, as many as Ho³⁺ has", "program": "VASP 6.6.1, with our DFT code for the band gap and the permittivities, and pydefect 0.10.1 for the correction", "known_error": "This sort of defect wasn't checked systematically, but donors' levels deeper than 0.1 eV were 0.3 eV from measured ones on average, and anion vacancies' 0.5 eV; any level at which the 4f shell of Ho gains or loses an electron is missing, and so is any charge that needs one."}, "notes": ["Charges from +2 to −4 were calculated, in a supercell of 50 atoms whose images lie 10.6 Å apart. There, at one mean-value k-point, away from Γ, VASP relaxed 27 defect structures with PBEsol, and then, with r²SCAN+rVV10, the best at each charge that the defect held. A relaxation stops, often at its first step in the second functional, once it is predicted to gain under 4 meV more in the first or 8 meV in the second, and that gain is counted. One that runs out of steps may have up to 50 meV left. The size correction (after Kumagai and Oba) uses a static permittivity of 7.1.", "The 4f electrons of Ho are held in the core, so any band edge, level or trapping that they would bring is left out.", "Each charge's spin was chosen at a k-point that splits degenerate levels, and in PBEsol unless another came close there, so a higher one may be the true one. Only the nearest neighbours are listed, so longer bonds may be left out.", "The remaining notes are on the crystal's structure and ground state.", "Er is calculated as trivalent, with its 4f electrons held in the core, so their moment and levels are left out. Its PAW file is pslibrary's, regenerated with an added f projector that was set by agreement with VASP.", "The gap in r²SCAN+rVV10 is usually too narrow, but the 4f levels that are left out, above all Pr's and Tb's, can really lie inside a wide gap, and make the real one narrower still."], "caution": "Some of these results are doubtful; see the notes after them.", "structure": {"cell": {"a": 10.59}, "sites": [["Cs", "8c", 0.25, 0.25, 0.25], ["Na", "4a", 0, 0, 0], ["Er", "4b", 0.5, 0.5, 0.5], ["Cl", "24e", 0.2555, 0, 0]], "relaxed_in": "r²SCAN+rVV10", "starting_structure": "a calculated one from the Materials Project"}, "values": {"host_band_gap_eV": 6.71, "stable_charges": [2, 1, 0, -1], "transition_levels": [{"charges": "+2/+1", "above_valence_band_eV": 4.99, "below_conduction_band_eV": 1.72}, {"charges": "+1/0", "above_valence_band_eV": 5.88, "below_conduction_band_eV": 0.83}, {"charges": "0/-1", "above_valence_band_eV": 6.44, "below_conduction_band_eV": 0.27}]}, "ground_state": {"method": "r²SCAN+rVV10", "program": "our DFT code", "energy_above_hull_meV_per_atom": 0, "magnetic_order_without_4f_moments": "none"}, "notes_on_the_results": {"notes": ["VASP then ran HSE06 on five of the defect's structures and on the perfect cell, with the atoms held. Those are the states that were stable in r²SCAN or might become so, and the hybrid hasn't tested any other charge. The valence-band top is the perfect cell's highest level, moved by r²SCAN's step from its k-point to the true top, and the gap of 6.7 eV is HSE06's by our DFT code. The 4f electrons of Er are held in the core, so any band edge, level or trapping that they would bring is left out.", "As the Fermi level rises through the gap, the defect's charge goes from +2 to +1, then 0, then −1. (+2/+1) lies 4.99 eV above the valence-band top and 1.72 eV below the conduction-band bottom. (+1/0) lies 5.88 eV above the valence-band top and 0.83 eV below the conduction-band bottom. (0/−1) lies 6.44 eV above the valence-band top and 0.27 eV below the conduction-band bottom.", "Counting from the valence-band top, the study from r²SCAN+rVV10's energies, in the same gap, has (+2/+1) at 4.96 eV; (+1/0) at 5.73 eV; (0/−1) at 6.24 eV.", "At a charge of +2, it has 6 Cl at 2.62 Å, where Na had 6 Cl at 2.71 Å. At a charge of +1, with one unpaired electron and 73% of the atoms' spin on one Ho, it has 6 Cl at 2.66 Å, where Na had 6 Cl at 2.71 Å. At a charge of 0, with two unpaired electrons and 56% of the atoms' spin on one Ho, it has 6 Cl at 2.68 Å, where Na had 6 Cl at 2.71 Å. At a charge of −1, with three unpaired electrons and 44% of the atoms' spin on one Ho, it has 6 Cl at 2.68 Å, where Na had 6 Cl at 2.71 Å.", "In the study in r²SCAN, the last electron at a charge of −1 is bound hardly more deeply, if at all, than one that traps itself in the perfect crystal, which gains 0.45 eV with its self-interaction avoided. So it may belong or pass to the host, and that charge may not be stable. HSE06 often makes so wide a gap too narrow, by a few tenths of an eV or, in the widest, by over 2 eV, so levels may lie further from one edge or both than is given, and one just inside the true gap may be missed."]}, "run_times": {"this_property": ["Our DFT code, r²SCAN single point, 2 runs (10 atoms): 7 s (3×3×3 k-mesh) and 7 s (5×5×5 k-mesh) on 4 vCPUs (AMD EPYC).", "Our DFT code, r²SCAN single point with band energies, 3 runs (10 atoms): from 7 s (3×3×3 k-mesh, bands at 2 k-points) to 10 s (3×3×3 k-mesh, bands at 20 k-points) on 4 vCPUs (AMD EPYC), summing to 26 s.", "Our DFT code, HSE06 single point (10 atoms, 16 k-points): 16 s on 16 vCPUs (AMD EPYC).", "Our DFT code, r²SCAN DFPT Γ-point phonons, permittivity and Born charges with their ground state (10 atoms, 3×3×3 k-mesh, 4×4×4 k-mesh for the field's response in a reduced basis, 10×10×10 k-mesh for the sum of the electric susceptibility): 4.0 min on 4 vCPUs (AMD EPYC).", "pydefect, finite-size charge corrections, 35 runs: 2 to 3 s each on 4 vCPUs, summing to 82 s.", "Its runs, timed or not, include those on the perfect crystal, and the semilocal search for the defect's structures."]}}